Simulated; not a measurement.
{"formula": "Rb2AuAs", "space_group": "Cmcm", "property": "relaxed structure and formation energy", "method": {"name": "r²SCAN+rVV10", "program": "dft"}, "notes": ["A learned potential took the relaxation's first steps, and DFT finished it. No distortion of lower symmetry was looked for, except any that an order of spins or orbitals brings, so the crystal may be unstable against one.", "The values with spin–orbit coupling rest on a further run, with no atom moved. All the others leave it out.", "The hull is built from a list of measured and predicted phases of these elements, in the same method. Most of those were relaxed by a learned potential and then loosely by DFT, which in a few left the potential's cell as it was.", "In our tests the cohesive energies of 22 transition metals missed by 0.4 eV per atom on average, and a compound carries its elements' errors in proportion.", "The formation energy is relative to bcc Rb, fcc Au and grey As.", "Our list of phases has no other structure of this formula, so none was compared.", "The gap in r²SCAN+rVV10 is typically 20 to 30% too narrow, by our tests."], "structure": {"cell": {"a": 10.345, "b": 7.727, "c": 6.365}, "sites": [["Rb", "8g", 0.1708, 0.348, 0.25], ["Au", "4a", 0, 0, 0], ["As", "4c", 0, 0.7504, 0.25]], "relaxed_in": "r²SCAN+rVV10", "before_relaxation": {"source": "a calculated one, made by putting other elements into a structure from the Materials Project or the Crystallography Open Database and relaxing it with the learned potential PET-OMat", "space_group": "Cmcm", "cell": {"a": 10.629, "b": 7.683, "c": 6.831}, "sites": [["Rb", "8g", 0.172, 0.344, 0.25], ["Au", "4a", 0, 0, 0], ["As", "4c", 0, 0.7584, 0.25]]}}, "values": {"formation_energy_eV_per_atom": -0.585, "energy_above_hull_meV_per_atom": 0, "cohesive_energy_eV_per_atom": 2.72, "band_gap_eV": 1.2, "gap_is_direct": true, "least_direct_gap_eV": 1.2, "density_g_per_cm3": 5.78, "volume_Å3_per_atom": 31.8, "magnetic_order": "none", "formation_energy_with_spin_orbit_eV_per_atom": -0.58, "band_gap_with_spin_orbit_eV": 1.12, "least_direct_gap_with_spin_orbit_eV": 1.12, "dimensions_of_bonding": 3, "is_polar": false, "nearest_neighbours_Å": {"Au–As": 2.5, "Rb–As": 3.49}, "neighbours": {"Rb": "4 As (1 at 3.49, 1 at 3.58 and 2 at 3.72 Å), 1 Rb at 3.53 Å and 2 Au at 3.59 Å [RbAs₄, with angles of 87, 115, 118 and 132°]", "Au": "2 As at 2.50 Å (180° apart) and 2 Au at 3.18 Å", "As": "2 Au at 2.50 Å (79° apart) and 8 Rb (2 at 3.49, 2 at 3.58 and 4 at 3.72 Å)"}, "lowest_mixture_of_other_formulas": [{"formula": "Rb5AuAs2", "space_group": "P6_3/mmc", "share_of_atoms": 0.5, "formation_energy_eV_per_atom": -0.518, "structure_is_by_analogy": true}, {"formula": "Rb3Au3As2", "space_group": "R-3m", "share_of_atoms": 0.5, "formation_energy_eV_per_atom": -0.547, "structure_is_by_analogy": true}], "energy_above_that_mixture_meV_per_atom": -52}, "notes_on_the_results": {"notes": ["The relaxed crystal is itself among the listed phases, one built by analogy with a form of Na₂AuAs.", "No moments survive from a start with parallel spins.", "The band gap is direct, at Γ."], "on_the_method": {"known_error": "On compounds with a large volume per atom in our tests, it missed measured formation enthalpies by 0.06 eV per atom and volumes by 1.7% on average. Its competing phases and elements may have used any of our builds. Put on one zero, their energies agreed within 0.13 meV per atom in nine of ten, but about one magnetic run in fifty ended in another state."}}, "run_times": {"relaxation_and_ground_state": ["r²SCAN+rVV10 single point, 3 runs (8 atoms): from 9 s (3×3×3 k-mesh) to 24 s (144 k-points) on 4 vCPUs (Intel Xeon), summing to 49 s.", "r²SCAN+rVV10 relaxation (8 atoms, 36 k-points, 5 steps): 15 s on 4 vCPUs (Intel Xeon).", "r²SCAN+rVV10 single point with band energies, 2 runs (8 atoms, 36 k-points): 11 s (bands at 4 k-points) and 23 s (bands at 53 k-points) on 4 vCPUs (Intel Xeon).", "r²SCAN+rVV10+SOC single point with band energies (8 atoms, 3×3×3 k-mesh, bands at 9 k-points): 9 s on 16 vCPUs (Intel Xeon).", "Together these used 8.9 vCPU-minutes."]}}